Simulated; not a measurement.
{"property": "hyperfine couplings of a paramagnetic defect, as ESR and ENDOR would see them", "host": "wurtzite GaN", "formula": "GaN", "defect": "Cd on a site of Ga next to Sc on a site of Ga", "symbol": "Cd_Ga–Sc_Ga", "charge": 0, "spin_S": "1/2", "method": "Every coupling is calculated by DFT, and not measured, in the plane-wave PAW program VASP 6.6.1 (a patched build), with the tensors as in Szász, Hornos, Marsman and Gali (Phys. Rev. B 88, 075202). Each is under its method's name: the screened hybrid HSE06; DD-PBE0, an unscreened hybrid with a share of 1/ε∞ = 0.184 of exact exchange (with ε∞ from r²SCAN in our DFT code); the meta-GGA r²SCAN; or the GGA PBEsol. With less exact exchange a trapped carrier tends to spread further. The cell has 156 sites, on r²SCAN's lattice from our DFT code, with the Γ point alone, a cutoff of 405 eV and the PAW files Cd_GW, Ga_d_GW, N and Sc_sv. The starting structure and the spin came from an earlier search over sites, shapes and spins, in r²SCAN and HSE06 in our DFT code. HSE06 relaxed it at that spin, aiming at forces under 0.05 eV/Å. Each method was then made self-consistent at that one structure and spin, from HSE06's orbitals. To show the one k-point's error, which is probably smaller in the hybrids, PBEsol was also run on a 2×2×2 Monkhorst–Pack mesh. The contact term includes VASP's perturbative term for the core's polarisation at N and Sc, which VASP finds with a GGA's potential in every method. It leaves out the frozen core's polarisation at Cd and Ga. The calculation is scalar-relativistic, with no spin–orbit coupling, and so has no g shift and no orbital term. It has no vibrations either. Nuclear spins, moments and abundances are from EasySpin's table, after Stone (IAEA INDC(NDS)-0658 and 0650).", "lab_check": "For nuclei other than transition-metal guests' own, the method passed its check against 73 measured couplings of 45 centres: HSE06's median error in a coupling's size was 7%, with 65 within 30%. DD-PBE0's was 7%, r²SCAN's 10% and PBEsol's 19%. HSE06's median error in 16 measured quadrupole couplings' sizes was 8%, and 58 of 71 centres had the point group of their source's model. Signs weren't checked, and many of the measured values were read from abstracts or from others' tables. Another 8 measured centres have no finished calculation.", "known_error": "In tests in HSE06 on a few centres, the largest coupling of the atom with the most spin changed by up to 7% in a cell twice as large (5 centres, in SiC, AlN, Si₃N₄ and HfO₂), by up to 3% with a higher cutoff and finer grids (9 centres), and by under 1% when relaxed further (10). In the first two of those tests, weaker couplings changed by up to 11% and 6%. All of those were at the Γ point. For five more centres in smaller cells of InGaZnO₄, In₂O₃ and ZnO, three of them at a mean-value point, the higher cutoff and finer grids changed none by over 4%. In narrower gaps the spin reaches further, and the errors are larger: for Se⁺ in Si, in PBEsol, 512 sites on a mesh changed the nearest Si's coupling by about 20%, and a weaker one by over a factor of two. Each PAW file was tested on a few small radicals or free ions, against all-electron X2C in PySCF in the same functional, with the coupling's operator by our own code. Each isotope below has VASP's error in a for the worst test with s-like spin, and for the worst with pure p or d spin, whose a comes from polarisation alone, where there was such a test. Those errors are percentages of the all-electron HSE06 value, and a positive one lies on the side away from zero. With p or d spin, much of r²SCAN's and PBEsol's difference from HSE06 in a is this error in the core's treatment, so b and the atoms' spins compare the functionals more fairly. The field gradients weren't tested in that way. Quadrupole couplings of B, Zn, Ga, Ge and In may be somewhat off. Searching 61 defects again, with three times the random moves, found a lower state at 7 of their 183 stable charges (4%).", "definitions": "Couplings are for H = S·A·I, with the state's whole spin S, and include the sign of the isotope's magnetic moment. The isotropic part a is the contact term. The axial part b is half of the dipolar principal value of largest size, so an axial tensor has a + 2b along its axis and a − b across it. At g = 2, 28.0 MHz splits a line by 1 mT. Vzz is the electric field gradient's principal value of largest size, and η is |Vxx − Vyy|/|Vzz|. In the methods other than HSE06, b and Vzz are from the principal values whose axes lie nearest to HSE06's. An atom's spin is the net spin, in electrons, of all the space that is nearer to it than to any other atom, so a vacancy's is shared among its neighbours. The parts by angular momentum are those within its PAW sphere, which misses much of a diffuse orbital and can take in some of a neighbour's. Places are in Å from the defect's middle. They and the axes are in the Cartesian frame of the primitive cell below. A small v is a vacancy.", "structure_in_HSE06": {"in_words": "One Cd lies on a 4-fold site of Ga, with 4 N at 2.14 to 2.28 Å. One Sc lies on a 4-fold site of Ga, with 4 N at 2.04 to 2.07 Å. Those two atoms are 3.18 Å apart.", "atoms_as_element_x_y_z_spin": ["Cd -0.81 0.47 1.29 0.04", "Sc 0.81 -0.47 -1.29 0.01", "N 0.98 -0.57 0.74 0.07", "N 2.50 0.52 -1.91 0.00", "N 0.79 -2.43 -1.91 0.00", "N -0.91 0.53 -1.87 0.01", "N -2.59 -0.56 0.67 0.05", "N -0.80 2.52 0.67 0.05", "N -0.80 0.46 3.57 0.58"]}, "spin_on_all_atoms_by_element": {"HSE06": {"Cd": 0.04, "Ga": -0.03, "N": 0.98, "Sc": 0.01}, "DD-PBE0": {"Cd": 0.04, "Ga": -0.03, "N": 0.98, "Sc": 0.01}, "r²SCAN": {"Cd": 0.04, "Ga": -0.03, "N": 0.99, "Sc": 0.01}, "PBEsol": {"Cd": 0.04, "Ga": 0.0, "N": 0.95, "Sc": 0.01}, "PBEsol on the mesh": {"Cd": 0.04, "Ga": 0.01, "N": 0.94, "Sc": 0.01}}, "isotopes": {"¹¹¹Cd": {"I": "1/2", "γ/2π_MHz/T": -9.069, "natural_abundance_percent": 12.8, "tests_on_radicals": {"with s-like spin": {"all_electron_a_in_HSE06_MHz": -3658, "VASP's_error_percent": {"HSE06": -2, "r²SCAN": -4, "PBEsol": 2}}, "VASP's_error_in_b_in_HSE06_percent": 3}}, "⁴⁵Sc": {"I": "7/2", "γ/2π_MHz/T": 10.359, "Q_barn": -0.22, "natural_abundance_percent": 100.0, "tests_on_radicals": {"with pure d spin": {"all_electron_a_in_HSE06_MHz": -230, "VASP's_error_percent": {"HSE06": 3, "r²SCAN": -24, "PBEsol": 4}}, "with s-like spin": {"all_electron_a_in_HSE06_MHz": 1569, "VASP's_error_percent": {"HSE06": -4, "r²SCAN": 1, "PBEsol": -4}}, "VASP's_error_in_b_in_HSE06_percent": 13}}, "⁶⁹Ga": {"I": "3/2", "γ/2π_MHz/T": 10.248, "Q_barn": 0.171, "natural_abundance_percent": 60.108, "tests_on_radicals": {"with s-like spin": {"all_electron_a_in_HSE06_MHz": 1783, "VASP's_error_percent": {"HSE06": -1, "r²SCAN": -3, "PBEsol": 0}}, "with pure p spin": {"all_electron_a_in_HSE06_MHz": -310, "VASP's_error_percent": {"HSE06": 22, "r²SCAN": 31, "PBEsol": 5}}, "VASP's_error_in_b_in_HSE06_percent": -2}}, "¹⁴N": {"I": "1", "γ/2π_MHz/T": 3.078, "Q_barn": 0.02044, "natural_abundance_percent": 99.632, "tests_on_radicals": {"with s-like spin": {"all_electron_a_in_HSE06_MHz": 127, "VASP's_error_percent": {"HSE06": 2, "r²SCAN": 13, "PBEsol": 5}}, "with pure p spin": {"all_electron_a_in_HSE06_MHz": 26.2, "VASP's_error_percent": {"HSE06": 6, "r²SCAN": 67, "PBEsol": 22}}, "VASP's_error_in_b_in_HSE06_percent": 3}}}, "about_the_shells": "No symmetry was imposed on the runs. The approximate point group has those of the crystal's operations that keep the nearby atoms within 0.07 Å (0.2 Å in a flexible network, if its bonds match), and the main spins and their couplings within 15%, in HSE06 or on a mesh if one was run. Spins and tensors are averaged over it, since the supercell and its k-point often have less symmetry than the defect. Where they split like nuclei by more than that, the group found is too low. A shell is the nuclei of one element that lie about as far from the defect's middle and whose principal values match within about 5% of the largest, by symmetry or by chance. Its values are their mean, and its place, neighbours and axis are those of one of them. Only the defect's own atoms, those with the most spin and the most strongly coupled are given, and none that lies nearly as close to the defect's image in the next cell. The values are for one frozen structure, whose spin can be gathered on fewer atoms than ESR finds. A real centre that hops or tunnels between like distortions shows their average, and one on another of the host's sites may differ.", "approximate_point_group": "Cs", "shells": [{"nucleus": "¹¹¹Cd", "count": 1, "role": "the defect's own", "place_Å": "-0.81 0.47 1.29", "from_the_nearest_atom_with_the_most_spin_Å": 2.28, "neighbours": "4 N at 2.14 to 2.28 Å", "spin_on_each_atom": {"HSE06": 0.041, "DD-PBE0": 0.041, "r²SCAN": 0.036, "PBEsol": 0.036, "PBEsol on the mesh": 0.042}, "spin_in_its_sphere_in_HSE06": {"s": -0.017, "p": 0.023, "d": 0.042, "f": 0.003}, "isotropic_a_MHz": {"HSE06": 435, "DD-PBE0": 381, "r²SCAN": 283, "PBEsol": 132, "PBEsol on the mesh": 153}, "axial_b_MHz": {"HSE06": -47.9, "DD-PBE0": -45.1, "r²SCAN": -36.1, "PBEsol": -29.4, "PBEsol on the mesh": -29.6}, "principal_values_in_HSE06_MHz": [483, 483, 339], "axis_of_b_in_HSE06": "0.00 0.00 1.00"}, {"nucleus": "⁴⁵Sc", "count": 1, "role": "the defect's own", "place_Å": "0.81 -0.47 -1.29", "from_the_nearest_atom_with_the_most_spin_Å": 5.2, "neighbours": "4 N at 2.04 to 2.07 Å", "spin_on_each_atom": {"HSE06": 0.005, "DD-PBE0": 0.006, "r²SCAN": 0.007, "PBEsol": 0.008, "PBEsol on the mesh": 0.007}, "spin_in_its_sphere_in_HSE06": {"s": 0.001, "p": 0.002, "d": 0.005}, "isotropic_a_MHz": {"PBEsol": 4.9, "PBEsol on the mesh": 7.28}, "core's_part_of_a_in_HSE06_MHz": -0.62, "axial_b_MHz": {"HSE06": 1.9, "DD-PBE0": 2.04, "r²SCAN": 1.91, "PBEsol": 1.67, "PBEsol on the mesh": 2.04}, "principal_values_in_HSE06_MHz": [10.5, 4.98, 4.66], "axis_of_b_in_HSE06": "0.47 -0.27 0.84", "quadrupole_coupling_eQVzz/h_MHz": {"HSE06": -8.53, "DD-PBE0": -8.56, "r²SCAN": -8.81, "PBEsol": -8.71, "PBEsol on the mesh": -8.77}, "η_in_HSE06": 0.54}, {"nucleus": "⁶⁹Ga", "count": 1, "place_Å": "0.85 -0.50 3.97", "from_the_nearest_atom_with_the_most_spin_Å": 1.95, "neighbours": "4 N at 1.93 to 1.95 Å", "spin_on_each_atom": {"HSE06": -0.006, "DD-PBE0": -0.005, "r²SCAN": -0.005, "PBEsol": -0.001, "PBEsol on the mesh": -0.001}, "spin_in_its_sphere_in_HSE06": {"s": -0.005, "p": -0.009, "d": 0.007}, "isotropic_a_MHz": {"HSE06": -85.8, "DD-PBE0": -79.5, "r²SCAN": -76.3, "PBEsol": -47.6, "PBEsol on the mesh": -48.5}, "axial_b_MHz": {"HSE06": 0.97, "DD-PBE0": 1.25, "r²SCAN": 1.46, "PBEsol": 1.61, "PBEsol on the mesh": 1.48}, "principal_values_in_HSE06_MHz": [-86.9, -86.7, -83.9], "axis_of_b_in_HSE06": "0.45 -0.26 0.85", "quadrupole_coupling_eQVzz/h_MHz": {"HSE06": 14.9, "DD-PBE0": 14.2, "r²SCAN": 12.6, "PBEsol": 11.2, "PBEsol on the mesh": 11.3}, "η_in_HSE06": 0.22}, {"nucleus": "⁶⁹Ga", "count": 2, "place_Å": "-0.80 2.36 3.97", "from_the_nearest_atom_with_the_most_spin_Å": 1.95, "neighbours": "4 N at 1.93 to 1.95 Å", "spin_on_each_atom": {"HSE06": -0.006, "DD-PBE0": -0.005, "r²SCAN": -0.005, "PBEsol": -0.001, "PBEsol on the mesh": -0.001}, "spin_in_its_sphere_in_HSE06": {"s": -0.005, "p": -0.009, "d": 0.007}, "isotropic_a_MHz": {"HSE06": -85.5, "DD-PBE0": -78.4, "r²SCAN": -73.3, "PBEsol": -45.0, "PBEsol on the mesh": -46.1}, "axial_b_MHz": {"HSE06": 1.16, "DD-PBE0": 1.43, "r²SCAN": 1.65, "PBEsol": 1.8, "PBEsol on the mesh": 1.59}, "principal_values_in_HSE06_MHz": [-86.9, -86.5, -83.2], "axis_of_b_in_HSE06": "-0.01 0.49 0.87", "quadrupole_coupling_eQVzz/h_MHz": {"HSE06": 14.6, "DD-PBE0": 13.7, "r²SCAN": 11.8, "PBEsol": 10.3, "PBEsol on the mesh": 10.6}, "η_in_HSE06": 0.09}, {"nucleus": "¹⁴N", "count": 1, "role": "the one with the most spin in HSE06", "place_Å": "-0.80 0.46 3.57", "neighbours": "3 Ga at 1.95 Å and 1 Cd at 2.28 Å", "spin_on_each_atom": {"HSE06": 0.583, "DD-PBE0": 0.524, "r²SCAN": 0.415, "PBEsol": 0.289, "PBEsol on the mesh": 0.31}, "spin_in_its_sphere_in_HSE06": {"s": 0.015, "p": 0.393}, "isotropic_a_MHz": {"HSE06": 21.8, "DD-PBE0": 18.3, "r²SCAN": 28.2, "PBEsol": 9.07, "PBEsol on the mesh": 9.68}, "core's_part_of_a_in_HSE06_MHz": -28.8, "axial_b_MHz": {"HSE06": 28.1, "DD-PBE0": 25.5, "r²SCAN": 20.4, "PBEsol": 13.7, "PBEsol on the mesh": 14.4}, "principal_values_in_HSE06_MHz": [78.0, -6.39, -6.39], "axis_of_b_in_HSE06": "0.00 0.00 1.00", "quadrupole_coupling_eQVzz/h_MHz": {"HSE06": 3.89, "DD-PBE0": 3.41, "r²SCAN": 2.34, "PBEsol": 1.37, "PBEsol on the mesh": 1.49}, "η_in_HSE06": 0.01}, {"nucleus": "⁶⁹Ga", "count": 2, "place_Å": "0.80 3.22 6.55", "from_the_nearest_atom_with_the_most_spin_Å": 4.37, "neighbours": "4 N at 1.94 to 1.95 Å", "spin_on_each_atom": {"HSE06": 0.0, "DD-PBE0": 0.0, "r²SCAN": 0.0, "PBEsol": 0.001, "PBEsol on the mesh": 0.001}, "spin_in_its_sphere_in_HSE06": {"s": -0.001, "d": 0.001}, "isotropic_a_MHz": {"HSE06": -11.0, "DD-PBE0": -11.4, "r²SCAN": -14.3, "PBEsol": -9.77, "PBEsol on the mesh": -8.64}, "axial_b_MHz": {"HSE06": 0.79, "DD-PBE0": 0.81, "r²SCAN": 0.74, "PBEsol": 0.76, "PBEsol on the mesh": 0.72}, "principal_values_in_HSE06_MHz": [-11.9, -11.6, -9.39], "axis_of_b_in_HSE06": "0.83 0.45 0.32", "quadrupole_coupling_eQVzz/h_MHz": {"HSE06": 2.52, "DD-PBE0": 2.49, "r²SCAN": 2.48, "PBEsol": 2.4, "PBEsol on the mesh": 2.34}, "η_in_HSE06": 0.87}, {"nucleus": "⁶⁹Ga", "count": 2, "place_Å": "2.44 0.46 1.37", "from_the_nearest_atom_with_the_most_spin_Å": 3.92, "neighbours": "4 N at 1.89 to 1.96 Å", "spin_on_each_atom": {"HSE06": -0.001, "DD-PBE0": -0.001, "r²SCAN": -0.001, "PBEsol": 0.0, "PBEsol on the mesh": 0.0}, "spin_in_its_sphere_in_HSE06": {"s": -0.001, "p": -0.001, "d": 0.001}, "isotropic_a_MHz": {"HSE06": -11.1, "DD-PBE0": -11.9, "r²SCAN": -14.1, "PBEsol": -10.1, "PBEsol on the mesh": -10.6}, "axial_b_MHz": {"HSE06": -0.2, "DD-PBE0": -0.28, "r²SCAN": -0.35, "PBEsol": -0.55, "PBEsol on the mesh": -0.49}, "principal_values_in_HSE06_MHz": [-11.5, -11.0, -10.7], "axis_of_b_in_HSE06": "-0.17 0.92 -0.34", "quadrupole_coupling_eQVzz/h_MHz": {"HSE06": -8.53, "DD-PBE0": -8.44, "r²SCAN": -8.56, "PBEsol": -8.48, "PBEsol on the mesh": -8.21}, "η_in_HSE06": 0.68}, {"nucleus": "¹⁴N", "count": 1, "place_Å": "0.98 -0.57 0.74", "from_the_nearest_atom_with_the_most_spin_Å": 3.49, "neighbours": "2 Ga at 1.89 Å, 1 Sc at 2.04 Å and 1 Cd at 2.14 Å", "spin_on_each_atom": {"HSE06": 0.065, "DD-PBE0": 0.066, "r²SCAN": 0.057, "PBEsol": 0.046, "PBEsol on the mesh": 0.053}, "spin_in_its_sphere_in_HSE06": {"s": 0.001, "p": 0.047}, "isotropic_a_MHz": {"HSE06": 1.56, "DD-PBE0": 1.25, "r²SCAN": 2.44, "PBEsol": 0.61, "PBEsol on the mesh": 0.67}, "core's_part_of_a_in_HSE06_MHz": -3.48, "axial_b_MHz": {"HSE06": 3.51, "DD-PBE0": 3.52, "r²SCAN": 3.04, "PBEsol": 2.37, "PBEsol on the mesh": 2.4}, "principal_values_in_HSE06_MHz": [8.59, -1.98, -1.92], "axis_of_b_in_HSE06": "-0.41 0.24 0.88", "quadrupole_coupling_eQVzz/h_MHz": {"HSE06": -1.38, "DD-PBE0": -1.32, "r²SCAN": -1.25, "PBEsol": -1.28, "PBEsol on the mesh": -1.31}, "η_in_HSE06": 0.22}], "agreement_between_methods": {"about": "Each is against HSE06. The overlap is 1 − Σ|s − s′|/Σ(|s| + |s′|) over all atoms, and is 1 where their spins are the same. The counts and the mean are over the shells above that have a principal value of 5 MHz or more in HSE06, and the mean is of the changes' sizes, in the principal value whose axis lies nearest to that of HSE06's largest.", "DD-PBE0": {"overlap_of_the_atoms'_spins": 0.95, "shells_with_the_same_sign_of_a": "8 of 8", "same_strongest_shell": true, "mean_change_in_the_largest_principal_value_percent": 8}, "r²SCAN": {"overlap_of_the_atoms'_spins": 0.82, "shells_with_the_same_sign_of_a": "8 of 8", "same_strongest_shell": true, "mean_change_in_the_largest_principal_value_percent": 16}, "PBEsol": {"overlap_of_the_atoms'_spins": 0.67, "shells_with_the_same_sign_of_a": "8 of 8", "same_strongest_shell": true, "mean_change_in_the_largest_principal_value_percent": 35}}, "host_crystal": {"space_group": "P6_3mc", "primitive_cell_Å": ["3.1839 0.0000 0.0000", "-1.5920 2.7574 0.0000", "0.0000 0.0000 5.1846"], "supercell_matrix": [[3, -1, 1], [-2, -3, 2], [1, -2, -2]], "nearest_image_Å": 12.6}, "run_times": ["a rough start in PBEsol or PBEsol+U, an HSE06 relaxation, and the couplings in HSE06 and then in the three other methods, and in PBEsol on a mesh, in VASP (156 atoms): 8,774 s on 32 vCPUs (AMD EPYC)."]}